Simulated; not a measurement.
{"film": "amorphous In–Ga–Zn oxide (In:Ga:Zn = 1:4:1)", "defect": "a proton", "series": "Protons in whole cells of amorphous In–Ga–Zn oxides, from film to film", "method": "Plane-wave PAW DFT in our DFT code, at the one k-point (¼, ¼, ¼) and at the film's own fixed lattice. r²SCAN found the structures, with the middle of a smooth cutoff at 330 eV in the searches and then at 540 eV. HSE06, DD-PBE0 and HISS are single points at those structures, at 510 eV. DD-PBE0 has 1/ε∞ = 0.294 of exact exchange, by the film's calculated ε∞, and HISS is a double range-separated hybrid. An even number of electrons was relaxed without spin, and then tested for a lower magnetic state in r²SCAN, but not in the hybrids. \"HSE06, relaxed\" has each structure converged again in HSE06. The search alone was at the k-point (½, ½, ½). A site is named by the metals about its O in the perfect film. The proton was relaxed from three starts on every O, and from more on the lower ones, with no anneal of the film. The hydride was relaxed in holes throughout the cell, and again about the lowest. A minimum or a hop wasn't kept if its atoms that move over 0.5 Å are 20 or more, and form a chain across the cell, and so join their own images. A glass can relax for good when it's disturbed. So at low or limiting minima the defect was undone and the film relaxed, and any gain of over 0.05 eV was added back there, and at each minimum that is nearer to that film than to the first. That test can miss a gain, so a low site may still owe some of its depth to one. It can also find a gain that a form hadn't taken, which puts that form too high. H⁻ was also searched at a few single sites of the same cell, at (¼, ¼, ¼) and with its hops. The lowest of those forms count too where, after tests for a chain and for a gain, they lie clearly under the others in r²SCAN or in a hybrid's single point. At −1, H was also searched throughout the cell as a hydroxyl beside two electrons that metals trap, mostly by drawing two metals together as the O between them made way. That search was at (¼, ¼, ¼), and passed over any form whose undoing left the glass itself lower. Each such form has its own correction for images. It had no hops, so how fast it arises is unknown. Hops between those minima were then tried in rounds, the likeliest to carry the flow first, by nudged elastic bands or from guessed saddles, and each saddle was converged and relaxed down both sides. It gets the lesser of their gains, and lies no lower than either. A converged elastic band also joins its own ends, at its top, and a low one that failed to was run longer, with twice the images. A band can step over a narrow saddle or a gain, or pass through a minimum or a hop that spans the cell, and so may join its ends too low. The search paired only minima whose O lie within 3.5 Å in the perfect film, and tried at most two hops between two O. But the film can shift two O together, so a last stage also allowed pairs whose O lie further apart, and any hop that was guessed to be low. It tried those that were likely to lower the way across, in up to six rounds. The long-range barrier is the top of the lowest way that was found from a site to its own periodic image, over the cell's lowest site, without the zero-point energy. The diffusivity D is that of one defect in equilibrium on the whole periodic network, as the mean of three axes. The search aims at the lowest way in any direction, so D is often that of one channel, which repeats from cell to cell. Rates are from harmonic transition-state theory with quantum modes and no thermal expansion, times Skodje and Truhlar's tunnelling factor for a parabolic barrier. A prefactor is one saddle's rate divided by exp(−barrier/kT), so it includes the zero-point energy, which the barrier leaves out. Every method's rate has r²SCAN's prefactor, in which any other mode within 15 cm⁻¹ of zero counts as 15. The modes are the whole cell's, at the search's settings. A site's share of the time includes its vibrations' free energy, and a rate from the lowest site counts only for that site's share. Only the sites and saddles that matter most were converged at 540 eV, and have their own hybrids and modes. The rest keep the search's energies, moved as those moved on average, though a hybrid can reorder them by a few tenths of an eV. A linear fit of ours, of the hybrids' energies to interatomic distances, then picked any further minima of charge +1 that a hybrid might put under the lowest, and up to three of those were converged too. One was passed over if it lay in another relaxed film, or if its own or a neighbour's undoing showed a gain in r²SCAN, or by that fit one of over half its depth in a hybrid. No value is the fit's. It also picked saddles to converge, where their assumed heights made a hybrid's way across seem too low or too high. A step's free energy is never taken as lower than that of either end. Where unconverged minima more than halved D in that way, the weightiest were converged too. A missed hop would make D too low, and a missed deeper site too high. A real film also has rarer and deeper sites than one cell, and other defects that trap, so fewer defects should move more slowly there. A formation energy has the Fermi level at the same method's conduction edge, with the atoms at rest, counts O from ½O₂ and H from ½H₂, and has Kumagai and Oba's correction for a charge's images, as the mean over the cell's converged structures at that charge. The level is the Fermi level at which the lowest forms that were found at the two charges tie, wherever they lie in the cell. It's counted from that edge, so one in the gap is negative. D at the edge is for the Fermi level at the conduction edge, if the proton freely becomes the cell's lowest hydride or, where that was searched, its lowest hydroxyl beside two trapped electrons, which are assumed not to move. It counts H's own three modes in each. A hydride can in fact hop, which may raise it by several decades where the (+1/−1) level is in the gap, while a lower form at −1 would lower it. In, Ga and Zn count as bonded to O within 2.65, 2.35 and 2.5 Å, and to H within 2.45, 2.2 and 2.25. A bond to O is broken or made if it passes that by 0.15 Å on both sides.", "film's_making": "The film is modelled by 8 cubic, periodic and stoichiometric cells of 174 atoms, with no surface and no hydrogen of their own. A learned potential cooled each from a melt, at 10 K/ps from 1,900 to 700 K, at no pressure. r²SCAN relaxed the cells to zero pressure, though a cube keeps a shear stress of about 1 GPa, and aged them: it put a vacancy (neutral, and +2) or a proton at each O, or a hydride beside each metal atom, relaxed, undid that and relaxed again, and kept any form that was over 0.04 eV lower with no O–O or metal–metal bond. A wider search can still find lower ones. A sputtered or ALD film isn't made so, and its structure may differ.", "known_errors": "In six cells of different compositions, r²SCAN's search went on with more starts at every O and about 70% more hops, but within its limits on which minima it pairs. That moved the barrier by at most 0.04 eV (3%), and D at 300 °C by at most 0.4 of a decade. An anneal by a learned potential, of 32 ps at up to 900 K, then led to a deeper site in two, by 0.12 and 0.18 eV (9 and 15% of the barrier, and about a decade in D), or in all six, by up to 0.5, if changes that span the cell count. In 14 cells the lowest site and the two weightiest saddles were converged again in a cell eight times as large, in r²SCAN at the lower cutoff and with no new search. The heights of 27 saddles moved by 0.12 eV (root mean square; 9% of the mean barrier), and by up to 0.3, while 1 didn't converge. None of those cells was of lowered density. Some of a site's depth in a hybrid may be a gain of the film's that r²SCAN lacks. The remaining tests were of single hops in such films. At the full cutoff and with opposite finite differences, 12 hops' r²SCAN prefactors moved by 0.08 of a decade (root mean square; 20%), but the harmonic approximation itself wasn't tested. At the same structures, 31 r²SCAN barriers differed in VASP by 0.05 eV (root mean square; 6%). Against the RPA at the same structures, 36 barriers of defects with H were on average 12% lower in r²SCAN, and 7 to 8% in HSE06 and DD-PBE0, while HISS's scattered by 12%. For 24 of bare vacancies, the root mean square difference was 5% in HSE06 and DD-PBE0, 10% in r²SCAN and 14% in HISS.", "lab_check": "For H⁺ in crystalline In₂O₃, HSE06's diffusivity at 450 °C was 6 times the measured one, within our bar of 30 times, but its activation energy was 44% (0.21 eV) too high, which misses our bar of 25%. In amorphous InGaZnO₄, HSE06's diffusivity (a geometric mean of eight cells) was off from four measured ones by a factor of 12 (from the logarithms' root mean square), within the bar of 30, being about 12 times too low at 100 °C and 19 times too high at 400. Its activation energy was 54% (0.44 eV) over the slope through those four, which misses the bar of 25%, and the other methods' were 46 to 68% over. The search was widened after the first comparison, in which HSE06 had a factor of 14 and 61%. The four are from one study, by way of a later paper's figure, of films rich in H whose ratio we took to be 1:1:1, and don't lie on one line: deuterium's slope up to 200 °C is 0.89 eV, and H's from 300 °C is 1.29. In crystalline ZnO, where we set no bar as measured slopes disagree, HSE06's diffusivity at 300 °C was about 85 times two measured ones, which traps may lower. Models of films' anneals and transistors' drift that were built on like calculations have missed their tests against measurements.", "cell": {"name": "cell 2", "atoms": "In12 Ga48 Zn12 O102", "side_Å": 12.82, "film's_density_g/cm³": 5.53, "defects_per_cm³": "5e+20"}, "search": "456 relaxations and 371 tried hops (11 of them in the last stage) gave 271 minima and 292 saddles that were kept. Of those, 6 sites and 14 tops were converged at 540 eV and kept, which in r²SCAN at 300 °C have 99% of the defect's time and 73% of the resistance. The main ones are given.", "lowest_sites": [{"site": "O 131 (InGa)", "hydrogen": [{"nearest_O_Å": 1.019, "next_O_Å": 1.56, "between_those_O_Å": 2.56, "nearest_O's_metals": "Ga at 1.85 Å (4 O), In at 2.11 Å (5 O)", "Bader_charge_e": 0.63}], "film's_change": {"furthest_move": "O by 0.63 Å", "move_over_0.5_Å": "1 O"}, "over_the_lowest_eV": {"r²SCAN": 0.0, "HSE06": 0.0, "DD-PBE0": 0.0, "HISS": 0.05, "HSE06, relaxed": 0.0}, "share_of_the_defect's_time_in_r²SCAN": {"100 °C": "31%", "400 °C": "13%"}}, {"site": "O 85 (Ga3)", "hydrogen": [{"nearest_O_Å": 1.026, "next_O_Å": 1.52, "between_those_O_Å": 2.54, "nearest_O's_metals": "Ga at 1.92 Å (4 O), Ga at 2.13 Å (5 O), Ga at 2.25 Å (6 O)", "Bader_charge_e": 0.63}], "film's_change": {"furthest_move": "O by 0.51 Å", "move_over_0.5_Å": "1 O"}, "over_the_lowest_eV": {"r²SCAN": 0.02, "HSE06": 0.01, "DD-PBE0": 0.0, "HISS": 0.04, "HSE06, relaxed": 0.0}, "share_of_the_defect's_time_in_r²SCAN": {"100 °C": "24%", "400 °C": "13%"}}, {"site": "O 97 (In2Ga)", "hydrogen": [{"nearest_O_Å": 0.968, "next_O_Å": 2.27, "between_those_O_Å": 2.85, "nearest_O's_metals": "In at 2.13 Å (5 O), Ga at 2.14 Å (5 O)", "Bader_charge_e": 0.58}], "film's_change": {"furthest_move": "In by 0.37 Å", "bonds_broken": "1 In–O"}, "over_the_lowest_eV": {"r²SCAN": 0.07, "HSE06": 0.02, "DD-PBE0": 0.01, "HISS": 0.02, "HSE06, relaxed": 0.01}, "share_of_the_defect's_time_in_r²SCAN": {"100 °C": "39%", "400 °C": "58%"}}, {"site": "O 97 (In2Ga)", "hydrogen": [{"nearest_O_Å": 0.98, "next_O_Å": 1.79, "between_those_O_Å": 2.68, "nearest_O's_metals": "Ga at 2.00 Å (5 O), In at 2.10 Å (6 O)", "Bader_charge_e": 0.62}], "film's_change": {"furthest_move": "Ga by 0.63 Å", "move_over_0.5_Å": "1 Ga and 1 In", "bonds_broken": "1 In–O and 2 Ga–O", "bonds_made": "1 Ga–O and 1 Zn–O"}, "over_the_lowest_eV": {"r²SCAN": 0.13, "HSE06": 0.06, "DD-PBE0": 0.02, "HISS": 0.0, "HSE06, relaxed": 0.05}, "share_of_the_defect's_time_in_r²SCAN": {"100 °C": "1%", "400 °C": "4%"}}], "lowest_way_across_in_r²SCAN": {"steps": 26, "sites": "O 165 (InGa2), O 104 (Ga2Zn), O 88 (InGa2), O 96 (In3), O 154 (InGa2), O 79 (InGa2), O 110 (InGa2), O 77 (InGa2), O 85 (Ga3), O 131 (InGa), O 142 (Ga3), O 72 (Ga3), O 74 (In2Ga), O 165 (InGa2)"}, "limiting_steps": [{"step": "the proton moves to another O", "top": "a saddle", "sites": ["GaZn2", "In2Ga"], "H_moves_Å": 2.73, "film's_change": {"furthest_move": "O by 0.77 Å", "move_over_0.5_Å": "1 O", "bonds_made": "1 Ga–O"}, "hydrogen": [{"nearest_O_Å": 1.191, "next_O_Å": 1.31, "between_those_O_Å": 2.49, "nearest_O's_metals": "Ga at 1.90 Å (4 O), Zn at 1.99 Å (5 O), Ga at 2.10 Å (5 O)", "Bader_charge_e": 0.6}], "atoms_within_3.5_Å_of_the_moving_H_xyz": "H 0.00 0.00 0.00; O -0.44 -1.08 0.24; O 0.36 1.25 -0.07; Ga -1.98 0.22 0.83; In 2.21 0.41 0.78; O -2.18 0.02 -1.03; Ga -1.26 -1.58 -1.41; O 1.26 -0.62 2.36; Ga -0.02 2.20 -1.80; Zn -0.44 -2.04 1.98; O 2.69 -0.92 -0.81; O -1.43 -0.39 2.70; O -2.00 1.94 1.47; O -0.15 -1.47 -2.90; O 1.26 1.08 -2.85; In -0.14 2.84 1.72", "imaginary_wavenumber_cm⁻¹": 1038, "over_the_lowest_site_eV": {"r²SCAN": 1.42, "HSE06": 1.46, "DD-PBE0": 1.51, "HISS": 1.73, "HSE06, relaxed": 1.46}, "prefactor_from_r²SCAN's_lowest_site_THz": {"100 °C": 1100.0, "200 °C": 400.0, "300 °C": 230.0, "400 °C": 160.0}, "share_of_the_network's_resistance_in_r²SCAN": {"100 °C": "20%", "400 °C": "8%"}}, {"step": "the proton moves to another O", "top": "a saddle", "sites": ["Ga3", "Ga3"], "H_moves_Å": 2.22, "film's_change": {"furthest_move": "O by 0.99 Å", "move_over_0.5_Å": "2 O", "bonds_broken": "1 Ga–O", "bonds_made": "3 Ga–O"}, "hydrogen": [{"nearest_O_Å": 1.109, "next_O_Å": 1.36, "between_those_O_Å": 2.44, "nearest_O's_metals": "Ga at 1.95 Å (4 O), Ga at 2.00 Å (5 O), Ga at 2.06 Å (4 O)", "Bader_charge_e": 0.63}], "atoms_within_3.5_Å_of_the_moving_H_xyz": "H 0.00 0.00 0.00; O -0.82 0.32 -0.68; O 0.97 0.01 0.96; Ga -0.11 2.16 -0.32; Ga -2.18 -0.91 -0.03; Ga 2.05 -1.41 0.46; O -1.24 -2.01 1.05; O 1.49 1.81 -1.19; Ga 0.68 0.72 2.64; Ga -1.38 0.20 -2.66; O -1.08 0.15 2.86; O 2.81 -1.09 -1.19; O -1.51 2.66 1.20; O 1.29 -3.08 0.22; Ga 2.67 0.62 -1.92; O -3.33 0.33 0.63; O -0.60 -1.32 -3.12", "imaginary_wavenumber_cm⁻¹": 323, "over_the_lowest_site_eV": {"r²SCAN": 1.33, "HSE06": 1.37, "DD-PBE0": 1.4, "HISS": 1.52, "HSE06, relaxed": 1.37}, "prefactor_from_r²SCAN's_lowest_site_THz": {"100 °C": 160.0, "200 °C": 98.0, "300 °C": 72.0, "400 °C": 59.0}, "share_of_the_network's_resistance_in_r²SCAN": {"100 °C": "16%", "400 °C": "14%"}}, {"step": "the proton moves to another O", "top": "a saddle", "sites": ["Ga3", "InGa2"], "H_moves_Å": 1.81, "film's_change": {"furthest_move": "O by 0.77 Å", "move_over_0.5_Å": "2 O, 1 In and 1 Ga", "bonds_broken": "1 Ga–O", "bonds_made": "3 Ga–O"}, "hydrogen": [{"nearest_O_Å": 1.151, "next_O_Å": 1.34, "between_those_O_Å": 2.49, "nearest_O's_metals": "Ga at 1.86 Å (4 O), Ga at 1.89 Å (4 O)", "Bader_charge_e": 0.62}], "atoms_within_3.5_Å_of_the_moving_H_xyz": "H 0.00 0.00 0.00; O -0.84 -0.23 0.76; O 1.02 0.20 -0.85; O 1.76 -1.53 0.78; Ga -0.14 0.17 2.47; Ga 1.52 -1.60 -1.15; In 0.04 1.68 -1.84; O -0.11 -2.48 -0.79; O 1.31 1.23 1.91; O -0.59 2.57 -0.13; Ga -2.64 0.10 0.44; Ga 0.15 -2.45 1.19; Ga 2.59 0.04 1.28; O -2.77 0.88 -1.24; O -0.08 -1.62 2.92", "imaginary_wavenumber_cm⁻¹": 605, "over_the_lowest_site_eV": {"r²SCAN": 1.4, "HSE06": 1.44, "DD-PBE0": 1.5, "HISS": 1.73, "HSE06, relaxed": 1.44}, "prefactor_from_r²SCAN's_lowest_site_THz": {"100 °C": 180.0, "200 °C": 89.0, "300 °C": 58.0, "400 °C": 44.0}, "share_of_the_network's_resistance_in_r²SCAN": {"100 °C": "12%", "400 °C": "7%"}, "sets_the_barrier_in": ["DD-PBE0"]}, {"step": "the proton turns on its O", "top": "a saddle", "sites": ["Ga3"], "H_moves_Å": 2.3, "film's_change": {"furthest_move": "O by 0.54 Å", "move_over_0.5_Å": "1 O"}, "hydrogen": [{"nearest_O_Å": 0.961, "next_O_Å": 2.29, "between_those_O_Å": 2.92, "nearest_O's_metals": "Ga at 1.89 Å (4 O), Ga at 1.94 Å (5 O)", "Bader_charge_e": 0.54}], "atoms_within_3.5_Å_of_the_moving_H_xyz": "H 0.00 0.00 0.00; O 0.26 0.40 -0.83; Ga 0.68 0.32 1.97; Ga -0.90 -0.61 -1.93; O 1.45 -1.24 1.26; O -0.93 -0.76 2.16; Ga 2.10 1.00 -0.84; O -1.81 -1.55 -0.70; O -0.49 2.04 1.46; O 2.10 1.16 1.09; Zn -2.50 -0.70 0.89; In 0.02 -2.77 1.23; Ga -2.08 2.60 0.79; O -3.18 1.13 0.84; O 2.07 0.77 -2.69; O -1.79 0.63 -2.93", "imaginary_wavenumber_cm⁻¹": 490, "over_the_lowest_site_eV": {"r²SCAN": 1.4, "HSE06": 1.45, "DD-PBE0": 1.5, "HISS": 1.67, "HSE06, relaxed": 1.45}, "prefactor_from_r²SCAN's_lowest_site_THz": {"100 °C": 100.0, "200 °C": 100.0, "300 °C": 100.0, "400 °C": 110.0}, "share_of_the_network's_resistance_in_r²SCAN": {"100 °C": "5%", "400 °C": "11%"}, "sets_the_barrier_in": ["HISS"]}, {"step": "the proton moves to another O, with its O–H bond whole at the top", "top": "a saddle", "sites": ["In2Ga", "InGa2"], "H_moves_Å": 1.87, "film's_change": {"furthest_move": "In by 0.62 Å", "move_over_0.5_Å": "1 In and 1 O", "bonds_made": "1 In–O"}, "hydrogen": [{"nearest_O_Å": 1.02, "next_O_Å": 1.56, "between_those_O_Å": 2.52, "nearest_O's_metals": "Ga at 1.91 Å (4 O), In at 2.12 Å (4 O)", "Bader_charge_e": 0.61}], "atoms_within_3.5_Å_of_the_moving_H_xyz": "H 0.00 0.00 0.00; O 0.22 0.85 0.52; O -0.02 -1.53 -0.30; Ga 2.10 0.68 0.28; In -0.70 -0.18 2.14; Ga -0.28 -1.01 -2.05; O -0.20 0.81 -2.43; O -2.36 -0.23 -1.19; O 2.57 -1.02 0.84; Ga -1.85 1.62 -1.76; O -2.41 -1.15 1.50; O 2.63 0.52 -1.51; In 1.40 -2.79 0.50; O -2.52 1.91 0.10; Ga -3.36 0.09 0.43; O 0.65 -1.33 3.08", "imaginary_wavenumber_cm⁻¹": 102, "over_the_lowest_site_eV": {"r²SCAN": 1.38, "HSE06": 1.37, "DD-PBE0": 1.39, "HISS": 1.51, "HSE06, relaxed": 1.36}, "prefactor_from_r²SCAN's_lowest_site_THz": {"100 °C": 14.0, "200 °C": 14.0, "300 °C": 13.0, "400 °C": 13.0}, "share_of_the_network's_resistance_in_r²SCAN": {"100 °C": "2%", "400 °C": "2%"}, "sets_the_barrier_in": ["r²SCAN"]}, {"step": "the proton moves to another O", "top": "a saddle", "sites": ["InGa2", "InGa2"], "H_moves_Å": 2.28, "film's_change": {"furthest_move": "In by 0.48 Å"}, "hydrogen": [{"nearest_O_Å": 1.221, "next_O_Å": 1.24, "between_those_O_Å": 2.44, "nearest_O's_metals": "Ga at 1.88 Å (4 O), Ga at 1.89 Å (5 O)", "Bader_charge_e": 0.62}], "atoms_within_3.5_Å_of_the_moving_H_xyz": "H 0.00 0.00 0.00; O -0.27 -0.99 -0.66; O 0.37 0.77 0.90; In -1.00 -0.50 2.01; Ga 1.43 -1.35 -1.40; O 2.55 -0.71 0.14; Ga 2.26 1.04 0.92; O -0.65 2.75 -0.61; O -2.76 0.71 -0.79; O 0.63 -1.69 2.37; Ga -1.68 1.76 -1.76; Ga -0.55 2.63 1.36; Ga -1.33 -2.11 -1.74; O 1.90 0.09 -2.44; O -1.91 1.46 2.11; O -2.45 -1.75 1.31; O -0.86 0.81 -3.11; Ga 2.22 -2.24 1.42", "imaginary_wavenumber_cm⁻¹": 1016, "over_the_lowest_site_eV": {"r²SCAN": 1.33, "HSE06": 1.44, "DD-PBE0": 1.52, "HISS": 1.8, "HSE06, relaxed": 1.44}, "prefactor_from_r²SCAN's_lowest_site_THz": {"100 °C": 2800.0, "200 °C": 890.0, "300 °C": 460.0, "400 °C": 310.0}, "share_of_the_network's_resistance_in_r²SCAN": {"100 °C": "0%", "400 °C": "1%"}, "sets_the_barrier_in": ["HSE06", "HSE06, relaxed"]}], "long-range_barrier_eV": {"r²SCAN": 1.38, "HSE06": 1.44, "DD-PBE0": 1.5, "HISS": 1.67, "HSE06, relaxed": 1.44}, "its_range_across_methods": {"eV": 0.28, "percent_of_their_mean": 19}, "that_barrier_plus_the_lowest_site's_formation_energy_eV": {"r²SCAN": 0.67, "HSE06": 0.9, "DD-PBE0": 1.4, "HISS": 1.36, "HSE06, relaxed": 0.93}, "level_(+1/−1)_between_the_lowest_forms,_with_H⁻_alone_at_−1,_from_the_conduction_edge_eV": {"r²SCAN": 0.63, "HSE06": 0.43, "DD-PBE0": -0.05, "HISS": 0.05, "HSE06, relaxed": 0.4}, "that_level_with_the_lower_of_H⁻_and_a_hydroxyl_beside_two_trapped_electrons_eV": {"r²SCAN": 0.4, "HSE06": 0.16, "DD-PBE0": -0.31, "HISS": -0.16, "HSE06, relaxed": 0.12}, "methods_agree_on_that_one's_sign": false, "diffusivity": {"100 °C": {"log10_of_D_in_cm²/s": {"r²SCAN": -18.6, "HSE06": -19.6, "DD-PBE0": -20.3, "HISS": -22.7, "HSE06, relaxed": -19.7}, "range_in_decades": 4.1, "log10_of_D_at_the_edge": {"r²SCAN": -18.6, "HSE06": -19.6, "DD-PBE0": -27.5, "HSE06, relaxed": -19.7}, "proton's_over_deuteron's_in_r²SCAN": 2.4}, "200 °C": {"log10_of_D_in_cm²/s": {"r²SCAN": -15.0, "HSE06": -15.9, "DD-PBE0": -16.4, "HISS": -18.2, "HSE06, relaxed": -15.9}, "range_in_decades": 3.2, "log10_of_D_at_the_edge": {"r²SCAN": -15.0, "HSE06": -15.9, "DD-PBE0": -21.8, "HISS": -20.9, "HSE06, relaxed": -15.9}, "proton's_over_deuteron's_in_r²SCAN": 1.9}, "300 °C": {"log10_of_D_in_cm²/s": {"r²SCAN": -12.7, "HSE06": -13.4, "DD-PBE0": -13.9, "HISS": -15.3, "HSE06, relaxed": -13.5}, "range_in_decades": 2.6, "log10_of_D_at_the_edge": {"r²SCAN": -12.7, "HSE06": -13.4, "HSE06, relaxed": -13.5}, "proton's_over_deuteron's_in_r²SCAN": 1.7}, "400 °C": {"log10_of_D_in_cm²/s": {"r²SCAN": -11.0, "HSE06": -11.6, "DD-PBE0": -12.1, "HISS": -13.2, "HSE06, relaxed": -11.7}, "range_in_decades": 2.2, "log10_of_D_at_the_edge": {"r²SCAN": -11.0, "HSE06": -11.6, "DD-PBE0": -15.4, "HISS": -14.9, "HSE06, relaxed": -11.7}, "proton's_over_deuteron's_in_r²SCAN": 1.6}}, "Arrhenius_fit_of_D": {"activation_energy_eV": {"r²SCAN": 1.26, "HSE06": 1.32, "DD-PBE0": 1.38, "HISS": 1.57, "HSE06, relaxed": 1.33}, "log10_of_D0_in_cm²/s": {"r²SCAN": -1.6, "HSE06": -1.7, "DD-PBE0": -1.8, "HISS": -1.5, "HSE06, relaxed": -1.7}}, "notes": ["The defect was undone at 56 minima of charge +1, and the film gained under 0.05 eV at each."], "run_times": ["rough r²SCAN relaxations of a search, in our DFT code, 60 runs (174 atoms): 32 to 205 s each on 4 vCPUs (AMD EPYC, Intel Xeon).", "rough r²SCAN searches for saddles, from guesses or nudged elastic bands, with their descents, in our DFT code, 164 runs (175 atoms): 90 to 3,159 s each on 4 vCPUs (AMD EPYC, Intel Xeon).", "rough r²SCAN searches for saddles, from guesses or nudged elastic bands, with their descents, in our DFT code, 11 runs (175 atoms): 59 to 774 s each on 8 vCPUs (AMD EPYC, Intel Xeon).", "rough r²SCAN relaxations of a search, in our DFT code, 2 runs (174 atoms): 50 to 62 s each on 8 vCPUs (AMD EPYC).", "r²SCAN relaxation and single point, in our DFT code, 6 runs (175 atoms): 150 to 272 s each on 8 vCPUs (AMD EPYC, Intel Xeon).", "single points in HSE06, DD-PBE0, HISS, with the search for lower states, in our DFT code, 20 runs (175 atoms): 40 to 69 s each on one H100.", "HSE06 relaxation and single point, in our DFT code, 6 runs (175 atoms): 24 to 40 s each on one H100.", "the whole cell's rough r²SCAN force constants, by finite differences, in our DFT code, 2 runs (175 atoms): 7,699 to 11,283 s each on 4 vCPUs (AMD EPYC, Intel Xeon).", "the whole cell's rough r²SCAN force constants, by finite differences, in our DFT code, 18 runs (175 atoms): 138 to 176 s each on one H100.", "r²SCAN saddle search and single point, in our DFT code, 14 runs (175 atoms): 183 to 459 s each on 8 vCPUs (AMD EPYC, Intel Xeon).", "HSE06 saddle search and single point, in our DFT code, 14 runs (175 atoms): 26 to 55 s each on one H100.", "the molecule H₂ in each method, in our DFT code (2 atoms): 68 s on one H200."]}